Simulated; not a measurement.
{"formula": "Si3P4", "space_group": "P-43m", "property": "large polarons", "method": {"name": "r²SCAN, by Fröhlich's model and Feynman's solution of it, from the band masses, the Born charges and the vibrations at Γ", "program": "dft", "known_error": "In our tests on six simple semiconductors and halides, the electrons' coupling lay within 20% of the value that follows from measurements in five (listed by Devreese, arXiv:cond-mat/0004497) and was half of it in CuCl (whose measured phonon we took from memory), and holes, edges of d or f bands and compounds of Pb, Bi or Po weren't tested."}, "notes": ["Masses are in electron masses, at the polar phonons' energy from each band edge, and α is the Fröhlich coupling. The model leaves out short-range forces, which can trap a carrier whatever its α.", "Here k is in the reciprocal vectors of the cell that is given."], "caution": "Some of these results are doubtful; see the notes after them.", "structure": {"cell": {"a": 5.083}, "sites": [["Si", "3c", 0, 0.5, 0.5], ["P", "4e", 0.2274, 0.2274, 0.2274]], "relaxed_in": "r²SCAN", "starting_structure": "a calculated one from the Alexandria database"}, "values": {"electron_frohlich_coupling": 0.121, "electron_polaron_binding_meV": 6.2, "electron_polaron_mass_m_e": 0.46, "hole_frohlich_coupling": 0.109, "hole_polaron_binding_meV": 5.6, "hole_polaron_mass_m_e": 0.48, "mean_longitudinal_polar_phonon_meV": 52}, "ground_state": {"method": "r²SCAN", "program": "dft", "energy_above_hull_meV_per_atom": 31, "magnetic_order": "none"}, "notes_on_the_results": {"notes": ["ε∞ is 11.55 and ε₀ is 13.1, and 1/ε∞ − 1/ε₀, as a mean over directions, is 0.0103. The longitudinal polar modes that screen most lie between 25 and 66 meV.", "Electrons, at Γ: the conductivity mass is 0.45, and α uses ⟨√m⟩² = 0.50, over 2 bands. Summed over the polar modes, α is 0.12, and with a mean phonon of 52 meV the length √(ħ/2mω) is 12.1 Å. The polaron is bound by 6.2 meV, and its mass is 0.46. By direction and band, the masses run from about 0.23 to 1.6 or more, so one mass stands for them only roughly.", "Holes, at R: the conductivity mass is 0.47, and α uses ⟨√m⟩² = 0.41, over 3 bands. Summed over the polar modes, α is 0.11, and with a mean phonon of 52 meV the length √(ħ/2mω) is 13.4 Å. The polaron is bound by 5.6 meV, and its mass is 0.48. By direction and band, the masses run from about 0.16 to 0.70 or more, so one mass stands for them only roughly. Another valley at a point near k = (0.14, 0.14, 0), 0.06 eV further from the gap, is left out.", "With so narrow a calculated gap, ε∞ and a light band's mass can be far off, and the polarons' values with them.", "The remaining notes are on the crystal's structure and ground state.", "At its size, the gap in r²SCAN is typically 20 to 40% too narrow, by our tests, and can be under half the real one."]}, "run_times": {"this_property": ["r²SCAN DFPT Γ-point phonons, permittivity and Born charges with their ground state (7 atoms, 500 k-points, 14×14×14 k-mesh for the density and further k-points of its own for the field's response): 45 s on 16 vCPUs (AMD EPYC).", "r²SCAN single point with band energies, 4 runs (7 atoms, 256 k-points): from 6 s (bands at 9 k-points) to 12 s (bands at 49 k-points) on 4 vCPUs (Intel Xeon), summing to 41 s.", "Together these used 15 vCPU-minutes."]}}